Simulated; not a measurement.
{"formula": "ScGeSe", "space_group": "P4/nmm", "property": "optical response and colour of a metal", "method": {"name": "r²SCAN", "program": "dft", "known_error": "In our tests on 21 metals, its reflectance near 633 nm missed the measured one by 4 percentage points in the median, but by 19 to 28 in copper, TiN and AuAl₂, and in an earlier test by 38 in VN."}, "notes": ["The spectrum is that of independent particles, without local fields or spin–orbit coupling. The free electrons' damping isn't calculated, but taken as 0.1 eV. The transitions between bands are smeared by 0.1 eV, and their lifetimes, which would smooth peaks and dips, are left out.", "The lowest plasmon is taken as the first energy at which ε₁ rises through zero with an ε₂ under 2, or under 5 if that zero is sharp. The strongest peak of energy loss can lie far higher. Over 8 eV ε₁ often grazes zero, so the plasmon can be many eV wide, and another zero could have counted. Its energy hasn't been tested against measurement."], "structure": {"origin_choice": 2, "cell": {"a": 3.699, "c": 8.605}, "sites": [["Sc", "2c", 0.25, 0.25, 0.2817], ["Ge", "2a", 0.75, 0.25, 0], ["Se", "2c", 0.25, 0.25, 0.6235]], "relaxed_in": "r²SCAN", "starting_structure": "a calculated one from the Alexandria database"}, "values": {"unscreened_plasma_energy_of_free_electrons_eV": 5.39, "least_unscreened_plasma_energy_over_polarisations_eV": 1.38, "polarisation_of_plasmon_and_onset": "across c", "lowest_plasmon_eV": 18.36, "interband_onset_eV": null, "reflectance_percent": {"450 nm": 42, "550 nm": 40, "633 nm": 52, "650 nm": 53}, "permittivity_at_633_nm": {"ε1": 2.1, "ε2": 8.8}, "dip_in_reflectance": {"wavelength_nm": 520, "reflectance_percent": 38}, "interband_ε2": {"0.5 eV": 19, "0.75 eV": 16, "1 eV": 9.8, "1.25 eV": 7.3, "1.5 eV": 12, "2 eV": 8.2, "3 eV": 17, "5 eV": 10}, "colour_CIELAB": {"L*": 71, "a*": 10, "b*": 1, "C*": 10}, "sunlight_absorbed_by_an_opaque_piece_percent": 47, "daylight_through_a_10_nm_film_percent": 38, "width_of_hyperbolic_range_eV": 0.39, "absorption_of_a_small_sphere_in_water_um2_per_um3": {"400 to 700 nm": 15, "700 to 1350 nm": 5.4}, "mean_interband_ε2_from_800_to_2500_nm": 12}, "ground_state": {"method": "r²SCAN", "program": "dft", "energy_above_hull_meV_per_atom": 140, "magnetic_order": "none"}, "notes_on_the_results": {"notes": ["A reflectance is a flat surface's at normal incidence, and the colour is that of its mirror reflection in daylight. They and ε are means over polarisations. The film is free-standing, and the sunlight is AM1.5G. The sphere is far smaller than the wavelength, and a value for a range is a mean over photon energy. The dip is the lowest clear local minimum from 390 to 750 nm, and its place is only rough.", "The crystal is so anisotropic that the film is calculated from the whole tensor of ε, and not from its mean. The film's value is the daylight that passes through flat grains which are much wider than the wavelength, averaged over all their orientations, for unpolarised light that falls face on. A single crystal 10 nm thick would pass 36 to 45%, depending on its orientation. A film whose grains are far smaller than its thickness would pass 38%, by Bruggeman's effective medium. We haven't tested either model of the grains against a measured film, and grains of a size between them can give a value outside both.", "The free electrons' plasma energy is 5.39 eV (6.5 across c and 1.4 along c). The plasmon is given for light polarised across c, where the crystal conducts best. That polarisation's ε₁ first rises through zero at 2.26 eV, but with an ε₂ of 7.6 that is too damped to count as a plasmon. The lowest zero that is sharp, or has little loss, is the plasmon at 18.36 eV.", "Up to 8 eV, the mean ε₂ of the transitions between bands has local peaks of 22 at 0.6 eV, 14 at 1.6 eV and 21 at 3.2 eV. For light polarised across c, the ε₂ of the transitions between bands is already over 1 at 0.3 eV, the lowest energy that is looked at, so no onset is given. A clear window, in which it stays under 1 just above the plasmon, is looked for only where the plasmon lies under 5 eV.", "At 633 nm, by axis, ε is −6.1 + 10i across c and 18 + 5.8i along c. Depending on the polarisation, it reflects 58% across c and 40% along c, a contrast of 18 points.", "Between 0.5 and 5 eV, a small sphere of it in water absorbs with its most prominent peak at 2.17 eV, where its cross-section for each volume is 20 μm² per μm³ and ε is −1.9 + 7.8i for the polarisation that absorbs most. By 5 eV that cross-section has risen further, to 53. The sphere's plasmon needs ε₁ near −3.5 and a small ε₂.", "From 0.90 eV to 1.29 eV the crystal is hyperbolic: ε₁ is negative for one polarisation and positive for another, and in both larger in size than ε₂. The loss matters least at 1.00 eV, where ε is −31 + 17i across c and 8.3 + 4.3i along c. Its lower end is set by the positive ε₁, and just beyond it ε is 5.3 + 5.7i along c. Its upper end is set by the negative ε₁, and just beyond it ε is −11 + 11i across c."]}, "run_times": {"this_property": ["r²SCAN single point with independent-particle optics (6 atoms, 486 k-points, 45 empty bands): 6.7 min on 4 vCPUs (AMD EPYC)."]}}